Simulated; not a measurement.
{"title": "AsH₂C(CH₃)₃(g) → AsHC(CH₃)₃* + H*, at neighbouring atoms of two dimers in one row (bare Si and bare Ge) on Si(001)-2×1", "sort": "dissociative adsorption", "process": "epitaxy on Si from the vapour, or its doping, pretreatment or contamination", "equation": "AsH₂C(CH₃)₃(g) → AsHC(CH₃)₃* + H*", "surface": "Si(001)-2×1: rows of dimers, eight to a cell. It is clean. The site is neighbouring atoms of two dimers in one row (Si and Ge), which are bare. In the equation, * marks a group on the surface.", "molecules": ["tert-butylarsine"], "series": [{"series": "dissociative adsorption, as the reaction changes (crystal: Si; face: (001)-2×1; cover of the other sites: none; at neighbouring atoms of two dimers in one row (bare Si and bare Ge))", "what_changes": "the reaction", "here": "AsH₂C(CH₃)₃(g) → AsHC(CH₃)₃* + H*"}, {"series": "dissociative adsorption, as the site's atoms change (reaction: AsH₂C(CH₃)₃(g) → AsHC(CH₃)₃* + H*; crystal: Si; face: (001)-2×1; cover of the other sites: none; site: neighbouring atoms of two dimers in one row)", "what_changes": "the site's atoms", "here": "at neighbouring atoms of two dimers in one row (bare Si and bare Ge)"}, {"series": "dissociative adsorption, as the site changes (reaction: AsH₂C(CH₃)₃(g) → AsHC(CH₃)₃* + H*; crystal: Si; face: (001)-2×1; cover of the other sites: none; site's atoms: Si and Ge)", "what_changes": "the site", "here": "at neighbouring atoms of two dimers in one row (bare Si and bare Ge)"}], "method": {"slab": "The slab has 7 atomic layers, and was built at the bulk's r²SCAN+rVV10 lattice constants. Its lowest two layers are held, as is the underside's ending of H. The top's reconstruction and cover were chosen, and weren't tested against others. For this record DFT relaxed all but the 64 held atoms of the slab's 144 (GeSi₁₁₁H₃₂), in a periodic cell of 15.37 by 15.37 Å at 90° (2.36 nm²) that is 27.5 Å high.", "dft": "Plane-wave PAW DFT in our DFT code, with a cutoff of 510 eV (around which the plane waves fade out), the single k-point (0.25, 0.25), Gaussian smearing of 0.02 eV and a dipole correction. Each gas is one molecule in a box, at the same cutoff. Structures were converged on r²SCAN+rVV10's own forces, to 0.03 eV/Å unless a doubt says otherwise, by our optimiser, in which a learned potential only chooses the next point. Each energy is then a single point with a search for lower electronic states, magnetic ones included. The values in HSE06-D3(BJ), rev-vdW-DF2 and RPBE are such single points on r²SCAN+rVV10's structures, and not those methods' own minima or saddles. RPBE has no dispersion term, so can put a state that dispersion binds, as it does a large adsorbed molecule, far too high.", "search": "Paths were searched with the potential PET-MAD (PET-MAD-S 1.6, learned from r²SCAN without spin), with D3(BJ) added. From 2 choices of reacting atoms it relaxed 137 poses with the bonds half made, tried to climb from 17 of them to saddles, and drove the bonds from 10 other starts, and found 25 paths, repeats included. The choices were of these sorts: AsHC(CH₃)₃ goes to the Si atom and H to the Ge atom; AsHC(CH₃)₃ goes to the Ge atom and H to the Si atom. 5 of the lowest paths were then tried in DFT. The record gives one that runs downhill from the gas if there is one, and otherwise the lowest, preferring those without side reactions. Each saddle has a negative curvature in DFT, and was followed down on both sides. A lower path, or another reaction altogether, may exist. Any barrier between the gas and the path's start wasn't searched for in DFT.", "zero_point_terms": "They are harmonic, from the vibrations of 11 atoms at and around the reacting bonds, with all the others held. Each is for r²SCAN+rVV10's own states, and needn't suit a method whose value is between others. None is given for a value whose free molecule isn't wholly among those atoms.", "warnings": "The optimiser's points go through the program's interface for dynamics, which can warn of a trajectory's energy whenever the search jumps to an unrelated structure. A real change of electronic state at a given structure shows against its single point, and is then listed as a doubt."}, "known_errors": ["This sort of step missed our check against measurements. Against 3 measured activation energies of hydrides' and HCl's sticking on Si(001) and Ge(001), with zero-point terms added and the lowest of our mechanisms for each, r²SCAN+rVV10 was off by 0.33 eV on average (98% of their mean size), and too low in each. On the same structures the error was 0.26 eV (77%) in HSE06-D3(BJ), 0.21 eV (62%) in rev-vdW-DF2, 0.19 eV (57%) in RPBE. An apparent activation energy of sticking is only a rough measure of the saddle's energy from the gas.", "In 94 random steps of this kind, a second search with two to four times the tries found a path more than 0.1 eV lower, or one with no barrier, in 6, where barriers averaged 1.0 eV. Six slower ones hadn't ended, and neither search can find a mechanism that wasn't among its routes.", "On our structures, mostly of non-metals, VASP's single points repeated 133 of r²SCAN+rVV10's barriers to 0.008 eV on average (1% of their mean size), and 159 reaction energies to 0.012 eV (1%). A finer k-mesh moved such values by under 0.01 eV on average (under 1%), and by 0.17 eV at most.", "Energies are electronic ones, extrapolated to no smearing, with no zero-point, thermal or entropy terms and no spin–orbit coupling. They hold for this slab and coverage, and the slab's size wasn't varied for this case."], "doubts": ["Some of these results are doubtful; see the notes after them."], "reacting_bonds": {"site_and_mechanism": "AsHC(CH₃)₃ goes to the Si atom and H to the Ge atom", "bonds_to_form": ["As145–Si11", "H159–Ge15"], "bonds_to_break": ["As145–H159"]}, "outcome": "One saddle was found on the path.", "values": [{"quantity": "barrier", "definition": "The energy of the saddle less that of the path's start.", "eV": {"r²SCAN+rVV10": 0.43, "HSE06-D3(BJ)": 0.57, "rev-vdW-DF2": 0.44, "RPBE": 0.44}, "agreement": "The slab's 3 methods with dispersion span 0.14 eV, or 33% of r²SCAN+rVV10's value.", "zero_point_term_to_add_eV": {"r²SCAN+rVV10": -0.1}}, {"quantity": "saddle's energy from the gas", "definition": "The energy of the saddle less that of the reactants apart. It's negative where the saddle lies below the gas's level.", "eV": {"r²SCAN+rVV10": -1.03, "HSE06-D3(BJ)": -1.14, "rev-vdW-DF2": -0.83, "RPBE": -0.08}, "agreement": "The slab's 3 methods with dispersion agree on the sign, and span 0.31 eV, or 30% of r²SCAN+rVV10's value. RPBE, without dispersion, has the same sign as r²SCAN+rVV10."}, {"quantity": "reverse barrier", "definition": "The energy of the saddle less that of the path's end.", "eV": {"r²SCAN+rVV10": 1.0, "HSE06-D3(BJ)": 0.98, "rev-vdW-DF2": 0.71, "RPBE": 0.67}, "agreement": "The slab's 3 methods with dispersion span 0.29 eV, or 29% of r²SCAN+rVV10's value.", "zero_point_term_to_add_eV": {"r²SCAN+rVV10": -0.09}}, {"quantity": "adsorption energy", "definition": "The energy of the path's start less that of the reactants apart. It's negative where the gas binds. In that state Si11–As145 formed already, though none of the step's bonds has parted. Only places near the reacting sites were searched.", "eV": {"r²SCAN+rVV10": -1.47, "HSE06-D3(BJ)": -1.72, "rev-vdW-DF2": -1.27, "RPBE": -0.52}, "agreement": "The slab's 3 methods with dispersion agree on the sign, and span 0.45 eV, or 31% of r²SCAN+rVV10's value. RPBE, without dispersion, has the same sign as r²SCAN+rVV10."}, {"quantity": "reaction energy", "definition": "The energy of the path's end less that of the reactants apart. It's negative where the step releases energy. The product is the minimum in which this path ends, relaxed again from a start with unpaired spins, and may not be the lowest.", "eV": {"r²SCAN+rVV10": -2.03, "HSE06-D3(BJ)": -2.13, "rev-vdW-DF2": -1.54, "RPBE": -0.76}, "agreement": "The slab's 3 methods with dispersion agree on the sign, and span 0.59 eV, or 29% of r²SCAN+rVV10's value. RPBE, without dispersion, has the same sign as r²SCAN+rVV10."}], "rate_constants": {"about": "log₁₀ of rates in s⁻¹ over one saddle at one site, by harmonic transition-state theory. Each takes its method's energies, and r²SCAN+rVV10's quantum vibrations of the atoms that the zero-point terms cover, with those under 50 cm⁻¹ raised to that. The spread is that of the methods with dispersion. It isn't the whole error, since tunnelling, other paths, anharmonic motion and the other atoms' entropy are left out. None is given where a barrier is too low for the theory, or from a molecule that the method binds by under 3kT. They haven't been checked against measurements, and aren't rates of growth or etching.", "tables": [{"of": "From the path's start over the saddle. The molecule can desorb instead, so this doesn't rank gases by how readily they react.", "rates": [{"celsius": 400, "log10_per_second": {"r²SCAN+rVV10": 10.1, "HSE06-D3(BJ)": 9.1, "rev-vdW-DF2": 10.0, "RPBE": 10.1}, "spread_in_decades": 1.0}, {"celsius": 600, "log10_per_second": {"r²SCAN+rVV10": 10.7, "HSE06-D3(BJ)": 9.9, "rev-vdW-DF2": 10.7, "RPBE": 10.7}, "spread_in_decades": 0.8}, {"celsius": 800, "log10_per_second": {"r²SCAN+rVV10": 11.1, "HSE06-D3(BJ)": 10.5, "rev-vdW-DF2": 11.1, "RPBE": 11.1}, "spread_in_decades": 0.6}, {"celsius": 1000, "log10_per_second": {"r²SCAN+rVV10": 11.4, "HSE06-D3(BJ)": 10.9, "rev-vdW-DF2": 11.4, "RPBE": 11.4}, "spread_in_decades": 0.5}]}, {"of": "Backwards from the path's end over the saddle.", "rates": [{"celsius": 400, "log10_per_second": {"r²SCAN+rVV10": 6.1, "HSE06-D3(BJ)": 6.2, "rev-vdW-DF2": 8.2, "RPBE": 8.5}, "spread_in_decades": 2.1}, {"celsius": 600, "log10_per_second": {"r²SCAN+rVV10": 7.7, "HSE06-D3(BJ)": 7.8, "rev-vdW-DF2": 9.3, "RPBE": 9.6}, "spread_in_decades": 1.6}, {"celsius": 800, "log10_per_second": {"r²SCAN+rVV10": 8.7, "HSE06-D3(BJ)": 8.8, "rev-vdW-DF2": 10.0, "RPBE": 10.2}, "spread_in_decades": 1.3}, {"celsius": 1000, "log10_per_second": {"r²SCAN+rVV10": 9.4, "HSE06-D3(BJ)": 9.5, "rev-vdW-DF2": 10.5, "RPBE": 10.7}, "spread_in_decades": 1.1}]}]}, "notes": ["HSE06-D3(BJ)'s values are less sure, since the program warned of the surface before the step, the path's start, the saddle and the path's end (dispersion reference change)."], "states": {"about": "All of these are r²SCAN+rVV10's, unless a key names another method. An atom's number is its place in the cell, and a bonded neighbour is any atom within about 1.3 times the sum of the covalent radii, which at a saddle can be a mere contact. Energies count from the surface before the step, with any arriving gas far away. An imaginary wavenumber is from DFT's curvature along a direction that the optimiser's model gave, so its size is a lower limit. Stiff vibrations are the harmonic ones above 1300 cm⁻¹, of the atoms around the reacting bonds alone. Bader's charges are left out where their basins were doubtful, and on a slab with covalent bonds between like atoms, where their signs can mislead. Löwdin's are on another scale, and are too positive by the electrons that their orbitals miss, as their mean shows. Atoms' moments are Hirshfeld's. A slab's gap and edges are those of the whole thin slab at its k-points, surface states and underside included, so they aren't the material's own. Those points omit Γ, so they can overstate even the slab's gap, and serve only to compare states. Where a molecule has no bound empty level, its LUMO is a state of its box. The dipole is the whole cell's, and is positive where its positive end is on top.", "in_order": [{"state": "the surface before the step", "is": "a minimum", "bonded_neighbours_Å": {"Si11": "Si27 2.32, Si23 2.33, Si12 2.34", "Ge15": "Si16 2.45, Si27 2.47, Si31 2.47"}, "loewdin_charges_e": {"Si11": 0.24, "Ge15": -0.16, "mean of all atoms": 0.04}, "gap_eV": {"r²SCAN+rVV10": 0.59, "HSE06-D3(BJ)": 0.97}, "band_edges_from_the_vacuum_eV": {"r²SCAN+rVV10": {"highest_filled": -5.33, "lowest_empty": -4.74}, "HSE06-D3(BJ)": {"highest_filled": -5.49, "lowest_empty": -4.53}}, "dipole_e_Å": -0.3}, {"state": "the arriving gas", "is": "a molecule of AsC₄H₁₁", "lengths_Å": {"As145–H159": 1.52}, "stiff_vibrations_per_cm": [2159, 2173], "bonded_neighbours_Å": {"As145": "H160 1.52, H159 1.52, C146 2.01", "H159": "As145 1.52"}, "loewdin_charges_e": {"As145": 0.2, "H159": 0.0, "mean of all atoms": 0.03}, "homo_lumo_gap_eV": {"r²SCAN+rVV10": 5.76, "HSE06-D3(BJ)": 5.99}}, {"state": "the path's start", "is": "a minimum", "energy_eV": -1.47, "lengths_Å": {"As145–Si11": 2.41, "H159–Ge15": 3.19, "As145–H159": 1.5}, "stiff_vibrations_per_cm": [2148, 2237], "bonded_neighbours_Å": {"Si11": "Si23 2.36, Si27 2.36, Si12 2.44, As145 2.41", "Ge15": "Si16 2.43, Si31 2.45, Si27 2.47", "As145": "H159 1.50, H160 1.51, C146 1.99, Si11 2.41", "H159": "As145 1.50"}, "loewdin_charges_e": {"Si11": 0.11, "Ge15": -0.24, "As145": 0.53, "H159": 0.04, "mean of all atoms": 0.04}, "gap_eV": {"r²SCAN+rVV10": 0.59, "HSE06-D3(BJ)": 0.97}, "dipole_e_Å": 0.53}, {"state": "the saddle", "is": "a saddle", "energy_eV": -1.03, "lengths_Å": {"As145–Si11": 2.38, "H159–Ge15": 1.86, "As145–H159": 1.81}, "angles_deg": {"H159–As145–Si11": 97, "As145–H159–Ge15": 140}, "imaginary_wavenumber_per_cm": 663, "stiff_vibrations_per_cm": [2153], "bonded_neighbours_Å": {"Si11": "Si23 2.36, Si27 2.36, Si12 2.44, As145 2.38", "Ge15": "H159 1.86, Si16 2.42, Si31 2.43, Si27 2.44", "As145": "H160 1.52, H159 1.81, C146 2.01, Si11 2.38", "H159": "As145 1.81, Ge15 1.86"}, "loewdin_charges_e": {"Si11": 0.09, "Ge15": -0.16, "As145": 0.34, "H159": 0.04, "mean of all atoms": 0.04}, "gap_eV": {"r²SCAN+rVV10": 0.54, "HSE06-D3(BJ)": 0.91}, "dipole_e_Å": 0.35}, {"state": "the path's end", "is": "a minimum", "energy_eV": -2.03, "lengths_Å": {"As145–Si11": 2.38, "H159–Ge15": 1.53, "As145–H159": 3.33}, "stiff_vibrations_per_cm": [2088, 2109], "bonded_neighbours_Å": {"Si11": "Si27 2.36, Si23 2.37, Si12 2.41, As145 2.38", "Ge15": "H159 1.53, Si31 2.39, Si27 2.40, Si16 2.44", "As145": "H160 1.53, C146 2.02, Si11 2.38", "H159": "Ge15 1.53"}, "loewdin_charges_e": {"Si11": 0.09, "Ge15": 0.05, "As145": 0.14, "H159": 0.0, "mean of all atoms": 0.04}, "moments_muB": {"cell": 0.0, "Si16": -0.57, "Si12": 0.55}, "gap_eV": {"r²SCAN+rVV10": 0.56, "HSE06-D3(BJ)": 0.92}, "dipole_e_Å": 0.03}]}, "structures": {"about": "Positions in Å of the reacting groups and the atoms that hold them, with the vacuum along +z. The slab is periodic in its plane, so two bonded atoms may be printed a cell apart. The minima and saddles are r²SCAN+rVV10's.", "the path's start": "Si11 8.51 7.68 14.80; Si12 10.89 7.70 15.34; Ge15 8.27 11.52 15.36; Si16 10.55 11.52 14.54; Si23 7.81 5.69 13.78; Si27 7.81 9.69 13.76; Si31 7.78 13.35 13.80; As145 7.23 7.96 16.83; C146 6.99 6.68 18.33; C147 6.02 5.60 17.86; H148 5.87 4.88 18.67; H149 5.05 6.02 17.59; H150 6.42 5.04 17.00; C151 8.36 6.10 18.67; H152 8.26 5.40 19.50; H153 8.79 5.55 17.82; H154 9.07 6.88 18.97; C155 6.41 7.47 19.50; H156 6.23 6.78 20.33; H157 7.09 8.24 19.85; H158 5.45 7.92 19.24; H159 7.65 9.24 17.50; H160 5.81 8.30 16.45", "the saddle": "Si11 8.48 7.71 14.89; Si12 10.89 7.71 15.31; Ge15 8.30 11.46 15.20; Si16 10.62 11.50 14.53; Si23 7.80 5.72 13.83; Si27 7.83 9.62 13.66; Si31 7.75 13.38 13.81; As145 7.42 8.56 16.84; C146 7.28 7.37 18.46; C147 6.40 6.19 18.07; H148 6.28 5.54 18.94; H149 5.40 6.51 17.76; H150 6.84 5.60 17.27; C151 8.68 6.92 18.83; H152 8.63 6.28 19.72; H153 9.14 6.34 18.03; H154 9.33 7.76 19.07; C155 6.64 8.20 19.56; H156 6.52 7.58 20.46; H157 7.25 9.06 19.84; H158 5.64 8.56 19.28; H159 7.85 10.30 16.58; H160 5.97 8.62 16.41", "the path's end": "Si11 8.32 7.67 15.04; Si12 10.73 7.70 14.96; Ge15 8.42 11.52 15.02; Si16 10.85 11.56 14.94; Si23 7.79 5.71 13.83; Si27 7.79 9.57 13.75; Si31 7.78 13.44 13.73; As145 7.51 8.36 17.17; C146 7.05 6.71 18.23; C147 6.02 5.83 17.52; H148 5.81 4.95 18.13; H149 5.08 6.37 17.37; H150 6.38 5.49 16.55; C151 8.35 5.96 18.49; H152 8.15 5.11 19.15; H153 8.78 5.56 17.57; H154 9.09 6.60 18.98; C155 6.46 7.24 19.54; H156 6.20 6.40 20.19; H157 7.18 7.87 20.07; H158 5.55 7.82 19.37; H159 7.85 11.59 16.44; H160 6.11 8.59 16.60"}, "notes_on_the_results": {"doubts": ["A further relaxation, which began with an unpaired electron on each lone dangling bond, lowered the path's end by 0.19 eV in r²SCAN+rVV10, and the values use that form. The way to it wasn't calculated, and any other state with two such bonds may be too high by about as much."]}, "run_times": ["relaxations with the learned potential PET-MAD and D3(BJ) (144 atoms): 31 s on 8 vCPUs (Intel Xeon).", "r²SCAN+rVV10 relaxation in our DFT code, with the learned potential PET-MAD choosing the steps, 8 runs (144 to 162 atoms): 48 to 484 s each on 16 vCPUs (AMD EPYC, Intel Xeon).", "r²SCAN+rVV10 single point in our DFT code, with a search for lower electronic states, 10 runs (144 to 160 atoms): 135 to 768 s each on 16 vCPUs (AMD EPYC, Intel Xeon).", "search for the step's paths with the learned potential PET-MAD and D3(BJ) (160 atoms): 3,864 s on 16 vCPUs (Intel Xeon).", "r²SCAN+rVV10 relaxation of a molecule in our DFT code, with the learned potential PET-MAD choosing the steps (16 atoms): 36 s on 8 vCPUs (AMD EPYC).", "r²SCAN+rVV10 single point of a molecule in our DFT code, with a search for lower electronic states (16 atoms): 24 s on 8 vCPUs (AMD EPYC).", "r²SCAN+rVV10 search for saddles and their ends in our DFT code, with the learned potential PET-MAD choosing the steps (160 atoms): 2,397 s on 16 vCPUs (AMD EPYC).", "rev-vdW-DF2 single point of a molecule in our DFT code, with a search for lower electronic states (16 atoms): 18 s on 8 vCPUs (AMD EPYC).", "RPBE single point of a molecule in our DFT code, with a search for lower electronic states (16 atoms): 15 s on 8 vCPUs (AMD EPYC).", "HSE06-D3(BJ) single point of a molecule in our DFT code, with a search for lower electronic states (16 atoms): 27 s on 8 vCPUs (AMD EPYC).", "rev-vdW-DF2 single point in our DFT code, with a search for lower electronic states (144 atoms): 75 s on 16 vCPUs (AMD EPYC).", "RPBE single point in our DFT code, with a search for lower electronic states (144 atoms): 50 s on 16 vCPUs (AMD EPYC).", "HSE06-D3(BJ) single point in our DFT code, with a search for lower electronic states (144 atoms): 21 s on one H200.", "rev-vdW-DF2 single points on 3 structures in our DFT code, with a search for lower electronic states (160 atoms): 504 s on 16 vCPUs (Intel Xeon).", "RPBE single points on 3 structures in our DFT code, with a search for lower electronic states (160 atoms): 258 s on 16 vCPUs (AMD EPYC).", "HSE06-D3(BJ) single points on 3 structures in our DFT code, with a search for lower electronic states (160 atoms): 4,955 s on 16 vCPUs (Intel Xeon).", "r²SCAN+rVV10 force constants by finite differences in our DFT code, 4 runs (144 to 160 atoms): 429 to 6,675 s each on 16 vCPUs (AMD EPYC, Intel Xeon).", "r²SCAN+rVV10 force constants by finite differences in our DFT code (16 atoms): 74 s on 8 vCPUs (AMD EPYC)."]}